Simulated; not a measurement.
{"formula": "LiAcHf2N4", "space_group": "Cmcm", "property": "band gap", "method": {"name": "HSE06, without phonons or spin–orbit coupling, but for the values that name the coupling", "program": "dft", "known_error": "In our tests on 27 semiconductors to which it gave under 1 eV, HSE06 missed the measured gap by 0.2 eV on average."}, "notes": ["HSE06's band edges were sought on its k-mesh, at points where the ground state's bands lie at or near their edges, and where its own levels pointed to a narrower gap. So a place that symmetry doesn't fix is usually taken from those bands, and is only rough.", "The change that spin–orbit coupling makes to the gap is from HSE06 made self-consistent with it.", "Coordinates of k are in the reciprocal axes of the conventional cell."], "structure": {"cell": {"a": 3.335, "b": 10.957, "c": 11.166}, "sites": [["Li", "4c", 0, 0.1657, 0.25], ["Ac", "4c", 0, 0.8964, 0.25], ["Hf", "8f", 0, 0.3643, 0.5573], ["N", "4a", 0, 0, 0], ["N", "4c", 0, 0.5743, 0.25], ["N", "8f", 0, 0.2595, 0.1055]], "relaxed_in": "r²SCAN", "starting_structure": "a calculated one from the Alexandria database"}, "values": {"band_gap_eV": 0.92, "gap_type": "indirect", "valence_top_at": "Γ", "conduction_bottom_at": "zone-boundary point k = (0, 1, 0)", "least_direct_gap_eV": 1.22, "least_direct_gap_at": "near k = (0, 0.92, 0)", "band_gap_with_spin_orbit_eV": 0.89, "least_direct_gap_with_spin_orbit_eV": 1.22}, "ground_state": {"method": "r²SCAN", "program": "dft", "energy_above_hull_meV_per_atom": 0, "band_gap_eV": 0.41, "band_gap_with_spin_orbit_eV": 0.4, "magnetic_order": "none"}, "run_times": {"this_property": ["HSE06 single point with band energies (16 atoms, 96 k-points, bands at 2 k-points): 58 s on 32 vCPUs (Intel Xeon).", "HSE06 single point with band energies (16 atoms, 24 k-points, bands at 1 k-point): 43 s on 16 vCPUs (Intel Xeon).", "HSE06+SOC single point with band energies (16 atoms, 24 k-points, bands at 1 k-point): 12 min on 32 vCPUs (Intel Xeon).", "Together these used 7.0 vCPU-hours."]}}